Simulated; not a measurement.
{"material": "amorphous SiO₂/largely crystalline HfO₂ with an oxide layer of Zr, at 3.6×10¹⁴ cations/cm²", "family": "thinner and thicker dipole layers between amorphous silica and largely crystalline hafnia", "design": {"dopant": "Zr", "codopant": null, "share": 50, "cations": 4}, "added_cations_1e14_per_cm2": {"Zr": 3.63}, "method": "Learned potentials made this structure. NEP89 quenched the two films, and PET-MAD relaxed them, and then, with every mass set to 25 u, melted the middle of the stack at 5000 K, held it at 3200 K for 4.5 ps, cooled it to 1400 K in 9 ps and then to 100 K, and relaxed it. r²SCAN at 500 eV (PAW, Γ point, dipole correction) then relaxed it for up to 12 steps, towards 0.12 eV/Å. Atoms tagged 0 stayed where the potentials put them, and those tagged 2 moved as one body. The undoped stacks' and crystalline oxides' values were calculated beforehand in the DFT code, with the same PAW files. A threshold shift is the vacuum step of a blank, which is the same stack with a layer of HfO₂, less this stack's. The blank's layer has as many cations as this one. What HSE06 adds to the blank is taken from a blank with eight. No cell was tested for whether bonds still join the silica to the hafnia.", "check_against_measurements": "At this dose the method failed its check. With La, Al and Y, mean shifts from the blank were 0.165 V off, where predicting no shift gives 0.166, though the three came out in the measured order. From the stack with no layer, which wasn't the check's zero, they were 0.05 V off. The measured values were interpolated or scaled from other doses, and the other elements and quantities are unchecked at this one. No measured shift was compared for Zr.", "limits": "There is no silicon channel, gate metal or fixed charge, and the layer was put at the interface by hand. The potentials have no explicit long-range electrostatics. PET-MAD's energies favour large dipoles more than r²SCAN's do, so it probably exaggerates differences between layers. The slab's free faces can set its gap. The melt's height is fixed by an assumed volume for each oxide, which the added thickness mostly repeats.", "note": "This is one small glass. Its step scatters from glass to glass by 0.6 to 1.2 V, depending on the layer, so only the mean of many is a prediction. A state's shares are as the DFT code divides it among the atoms, and another division would give other shares.", "zero_of_the_shifts": "The blank only adds HfO₂ to HfO₂, which should shift nothing, yet its vacuum step lies 0.21 ± 0.05 V from that of the stack with no layer, for an unknown cause. So the zero of these shifts is unsure by about that much, and those from the blank were mostly more negative than the measured ones. This layer's mean shift is negative from the blank and positive from the stack with no layer, so the calculation doesn't show which way it moves a threshold.", "threshold_shift_of_all_cells_V": {"mean": -0.005, "standard_error": 0.066, "cells": 126, "mean_from_the_stack_with_no_layer": 0.207}, "r2SCAN": {"vacuum_step_hafnia_less_silica_eV": -1.869, "slab_gap_eV": 4.283, "highest_filled_state_shares": {"Si": 0.02, "O": 0.96, "Hf": 0.0, "Zr": 0.02}, "lowest_empty_state_shares": {"Si": 0.01, "O": 0.39, "Hf": 0.5, "Zr": 0.1}, "threshold_shift_V": 0.534, "largest_force_left_eV_per_angstrom": 0.115, "dopants": {"Zr": {"effective_coordination_number": 4.41, "oxygen_bond_angstrom": 2.011, "share_of_its_oxygens_on_Si": 0.72, "share_of_its_oxygens_on_Hf": 0.44}}, "Si_O_Si_bridges": 39, "oxygens_on_one_Si": 18, "O_O_bonds": 0}, "structure_from_the_learned_potentials": {"cell_angstrom": [10.5, 10.5, 28.0], "elements": "Si O O Si Si O O O O Si O O O Si O Si O Si O O O O Si O Si Si Si Si O O Si O O O Si Si Si Si O O O O Si O O O Si O O O O O O O O Si O O O O O O O O O Si O Si O Si O Si O O O Hf O O Hf O Hf Hf Hf O O Hf Hf O Hf O O O Hf O Hf O O O O O Hf Hf O O Hf O Hf O O O O O O Hf Hf O O Hf O O O O O Hf O Hf O O O Hf O Hf O O O Hf Hf O O Hf O O O O O Zr Zr O O O O O O Zr Zr O", "tags": "011110101110101011011100011100110011010010000101001111111101111000100001212211212121211222211211112122212211112111122122121122222212211212112121111111111111", "positions_angstrom": [[6.169, 8.598, 8.487], [2.03, 9.337, 12.87], [9.889, 3.184, 9.663], [9.22, 10.059, 10.899], [6.182, 7.314, 13.464], [3.147, 6.063, 6.728], [0.317, 6.146, 17.019], [7.966, 6.501, 5.984], [5.374, 7.92, 9.738], [7.059, 10.061, 12.981], [5.223, 7.052, 14.736], [3.481, 0.656, 8.148], [7.258, 6.129, 13.057], [1.668, 5.991, 7.418], [7.091, 8.614, 13.773], [1.436, 3.488, 6.119], [3.341, 1.794, 14.386], [2.691, 8.389, 15.958], [7.749, 8.847, 8.678], [3.354, 5.094, 13.688], [5.079, 1.247, 10.145], [1.824, 7.094, 11.708], [9.06, 3.06, 6.464], [9.16, 4.525, 7.109], [2.323, 1.757, 8.335], [10.207, 3.963, 11.039], [7.659, 5.826, 11.484], [2.078, 6.099, 10.452], [2.502, 4.258, 5.106], [5.231, 5.897, 5.328], [8.79, 7.84, 9.41], [8.828, 4.752, 11.412], [0.892, 1.212, 8.857], [1.892, 6.64, 8.898], [5.079, 6.674, 10.743], [6.3, 1.674, 15.876], [6.396, 6.218, 6.472], [1.672, 7.816, 13.131], [6.425, 4.864, 7.409], [9.197, 1.808, 7.498], [0.278, 7.386, 13.849], [5.918, 7.503, 7.327], [6.14, 3.351, 6.832], [2.119, 2.193, 6.783], [5.834, 2.175, 7.902], [2.957, 2.712, 9.54], [3.899, 4.96, 5.755], [3.692, 5.882, 10.497], [10.445, 3.09, 5.524], [4.702, 3.563, 6.083], [2.79, 7.538, 14.443], [4.477, 3.178, 11.852], [1.024, 4.89, 10.744], [10.382, 2.969, 12.297], [6.24, 5.519, 10.74], [3.854, 2.114, 10.804], [2.964, 1.088, 11.683], [8.947, 0.774, 9.877], [7.493, 2.953, 5.95], [5.138, 7.412, 12.208], [8.192, 7.132, 10.723], [9.895, 8.833, 10.054], [10.232, 10.5, 12.064], [9.209, 6.753, 8.316], [0.376, 6.528, 6.497], [5.028, 0.92, 8.566], [7.744, 9.762, 11.525], [9.854, 1.72, 8.98], [5.696, 10.062, 8.066], [9.309, 6.097, 6.867], [1.32, 4.409, 7.479], [3.906, 6.03, 14.882], [7.414, 10.148, 21.077], [3.013, 6.147, 16.283], [2.16, 2.412, 22.842], [5.664, 3.784, 21.367], [9.187, 6.408, 19.179], [9.444, 9.411, 15.723], [3.916, 6.367, 22.47], [2.043, 6.127, 18.972], [2.164, 3.782, 21.369], [5.135, 10.047, 17.746], [9.163, 9.034, 21.369], [5.462, 8.654, 19.269], [5.667, 5.222, 22.893], [7.306, 2.354, 18.696], [0.61, 7.578, 18.756], [7.413, 7.622, 20.885], [0.416, 6.369, 22.47], [0.411, 7.621, 20.885], [9.164, 7.663, 22.843], [3.942, 4.721, 18.217], [2.1, 1.176, 16.13], [5.666, 10.472, 22.892], [2.017, 4.74, 17.434], [1.221, 8.333, 16.669], [7.576, 4.037, 17.286], [9.106, 3.614, 19.282], [2.161, 7.662, 22.845], [5.746, 1.025, 18.976], [2.163, 9.033, 21.371], [7.416, 6.369, 22.469], [3.909, 7.621, 20.886], [8.314, 6.767, 16.756], [0.414, 1.119, 22.467], [0.414, 10.146, 21.079], [0.199, 2.281, 18.811], [4.974, 4.761, 15.419], [0.534, 0.792, 17.492], [5.49, 2.607, 17.032], [0.41, 2.37, 20.883], [6.192, 2.523, 14.53], [0.202, 3.677, 17.34], [9.216, 5.065, 17.749], [7.515, 7.668, 18.634], [9.164, 10.472, 22.893], [3.908, 2.37, 20.884], [5.706, 4.73, 17.246], [0.416, 4.898, 21.08], [2.165, 10.471, 22.893], [2.071, 3.246, 19.222], [5.661, 2.414, 22.838], [3.409, 0.703, 17.858], [3.888, 7.135, 18.856], [2.167, 5.221, 22.894], [3.914, 1.12, 22.468], [9.161, 2.414, 22.839], [3.914, 4.897, 21.079], [5.662, 7.663, 22.841], [9.164, 3.784, 21.367], [2.873, 9.912, 15.361], [7.415, 1.12, 22.466], [3.913, 10.146, 21.079], [5.568, 0.244, 15.909], [5.79, 3.631, 19.285], [5.664, 9.034, 21.368], [4.013, 2.489, 18.639], [7.41, 2.373, 20.882], [7.216, 9.358, 17.599], [8.994, 10.378, 17.392], [9.165, 5.222, 22.893], [9.428, 8.901, 18.863], [7.415, 4.899, 21.077], [2.247, 8.622, 19.277], [3.888, 8.358, 17.122], [9.871, 1.382, 13.369], [3.529, 0.067, 13.26], [7.738, 1.445, 16.706], [2.76, 2.962, 16.766], [5.476, 10.405, 12.891], [0.598, 1.371, 14.85], [8.957, 1.143, 19.003], [8.001, 0.673, 13.697], [4.455, 3.354, 13.818], [9.934, 7.584, 15.637], [5.884, 6.464, 18.262]]}, "structure_after_r2SCAN": {"cell_angstrom": [10.5, 10.5, 28.0], "elements": "Si O O Si Si O O O O Si O O O Si O Si O Si O O O O Si O Si Si Si Si O O Si O O O Si Si Si Si O O O O Si O O O Si O O O O O O O O Si O O O O O O O O O Si O Si O Si O Si O O O Hf O O Hf O Hf Hf Hf O O Hf Hf O Hf O O O Hf O Hf O O O O O Hf Hf O O Hf O Hf O O O O O O Hf Hf O O Hf O O O O O Hf O Hf O O O Hf O Hf O O O Hf Hf O O Hf O O O O O Zr Zr O O O O O O Zr Zr O", "tags": "011110101110101011011100011100110011010010000101001111111101111000100001212211212121211222211211112122212211112111122122121122222212211212112121111111111111", "positions_angstrom": [[6.169, 8.598, 8.487], [2.063, 9.406, 12.788], [9.895, 3.189, 9.652], [9.231, 10.066, 10.894], [6.213, 7.365, 13.432], [3.147, 6.063, 6.728], [0.377, 6.263, 16.954], [7.966, 6.501, 5.984], [5.376, 7.931, 9.737], [7.064, 10.113, 12.949], [5.257, 7.138, 14.714], [3.481, 0.656, 8.148], [7.288, 6.179, 13.042], [1.668, 5.991, 7.418], [7.098, 8.675, 13.749], [1.436, 3.488, 6.119], [3.393, 1.884, 14.329], [2.751, 8.492, 15.888], [7.749, 8.847, 8.678], [3.381, 5.181, 13.622], [5.066, 1.263, 10.14], [1.851, 7.129, 11.672], [9.06, 3.06, 6.464], [9.16, 4.525, 7.109], [2.323, 1.757, 8.335], [10.219, 3.979, 11.018], [7.683, 5.852, 11.47], [2.095, 6.107, 10.442], [2.502, 4.258, 5.106], [5.231, 5.897, 5.328], [8.804, 7.855, 9.399], [8.851, 4.779, 11.397], [0.892, 1.212, 8.857], [1.892, 6.64, 8.898], [5.09, 6.681, 10.732], [6.367, 1.793, 15.792], [6.396, 6.218, 6.472], [1.71, 7.889, 13.069], [6.425, 4.864, 7.409], [9.197, 1.808, 7.498], [0.312, 7.486, 13.789], [5.918, 7.503, 7.327], [6.14, 3.351, 6.832], [2.119, 2.193, 6.783], [5.834, 2.175, 7.902], [2.969, 2.758, 9.49], [3.899, 4.96, 5.755], [3.709, 5.886, 10.485], [10.445, 3.09, 5.524], [4.702, 3.563, 6.083], [2.828, 7.623, 14.384], [4.52, 3.268, 11.772], [1.043, 4.9, 10.746], [10.398, 2.992, 12.281], [6.264, 5.541, 10.732], [3.869, 2.19, 10.761], [2.95, 1.211, 11.661], [8.951, 0.782, 9.88], [7.493, 2.953, 5.95], [5.152, 7.426, 12.194], [8.214, 7.162, 10.723], [9.908, 8.851, 10.037], [10.23, 10.502, 12.073], [9.209, 6.753, 8.316], [0.376, 6.528, 6.497], [5.028, 0.92, 8.566], [7.751, 9.778, 11.507], [9.854, 1.72, 8.98], [5.696, 10.062, 8.066], [9.309, 6.097, 6.867], [1.32, 4.409, 7.479], [3.946, 6.112, 14.816], [7.493, 10.252, 21.002], [3.076, 6.235, 16.223], [2.239, 2.516, 22.767], [5.743, 3.888, 21.292], [9.253, 6.517, 19.122], [9.518, 9.523, 15.649], [3.995, 6.471, 22.395], [2.125, 6.244, 18.897], [2.243, 3.886, 21.294], [5.209, 10.158, 17.672], [9.242, 9.138, 21.295], [5.534, 8.767, 19.195], [5.746, 5.326, 22.818], [7.375, 2.474, 18.616], [0.689, 7.699, 18.681], [7.491, 7.726, 20.81], [0.495, 6.473, 22.395], [0.49, 7.725, 20.81], [9.243, 7.768, 22.768], [4.013, 4.814, 18.14], [2.179, 1.288, 16.058], [5.744, 10.576, 22.817], [2.08, 4.845, 17.366], [1.286, 8.443, 16.606], [7.64, 4.161, 17.222], [9.18, 3.726, 19.212], [2.24, 7.766, 22.77], [5.82, 1.136, 18.894], [2.242, 9.137, 21.296], [7.494, 6.473, 22.394], [3.988, 7.725, 20.811], [8.365, 6.892, 16.704], [0.493, 1.224, 22.392], [0.493, 10.251, 21.004], [0.272, 2.391, 18.738], [5.015, 4.841, 15.334], [0.614, 0.91, 17.434], [5.569, 2.731, 16.957], [0.489, 2.474, 20.808], [6.241, 2.646, 14.451], [0.263, 3.786, 17.272], [9.279, 5.179, 17.693], [7.585, 7.779, 18.545], [9.243, 10.576, 22.818], [3.986, 2.474, 20.809], [5.768, 4.848, 17.157], [0.494, 5.002, 21.005], [2.244, 10.575, 22.819], [2.141, 3.356, 19.148], [5.74, 2.518, 22.763], [3.494, 0.827, 17.77], [3.962, 7.242, 18.788], [2.246, 5.325, 22.82], [3.993, 1.224, 22.393], [9.24, 2.518, 22.764], [3.993, 5.001, 21.004], [5.74, 7.767, 22.766], [9.243, 3.888, 21.292], [2.928, 10.007, 15.286], [7.494, 1.224, 22.391], [3.992, 10.25, 21.005], [5.631, 0.366, 15.844], [5.867, 3.747, 19.212], [5.742, 9.138, 21.294], [4.087, 2.605, 18.565], [7.488, 2.477, 20.808], [7.293, 9.479, 17.53], [9.064, 10.5, 17.311], [9.244, 5.326, 22.818], [9.504, 9.009, 18.77], [7.494, 5.003, 21.002], [2.326, 8.737, 19.203], [3.946, 8.461, 17.051], [9.883, 1.411, 13.356], [3.545, 0.147, 13.19], [7.812, 1.569, 16.616], [2.822, 3.079, 16.683], [5.485, 10.476, 12.835], [0.653, 1.419, 14.8], [9.026, 1.26, 18.918], [7.992, 0.73, 13.672], [4.492, 3.444, 13.738], [9.996, 7.692, 15.576], [5.947, 6.575, 18.189]]}, "run_times": ["melt and quench of 2 cells with the learned potential PET-MAD, 64 runs (156 atoms): 1,876 to 5,556 s each on 4 vCPUs (AMD EPYC, Intel Xeon).", "r²SCAN relaxation, 128 runs (156 atoms): 100 to 693 s each on 16 vCPUs (AMD EPYC, Intel Xeon).", "HSE06 single point, 4 runs (156 atoms): 367 to 879 s each on 16 vCPUs (AMD EPYC, Intel Xeon)."]}